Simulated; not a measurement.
{"formula": "BaAl2Te2Se2", "space_group": "Cccm", "property": "band gap", "method": {"name": "HSE06, without phonons or spin–orbit coupling, but for the values that name the coupling", "program": "dft", "known_error": "In our tests on 150 semiconductors to which it gave 1 to 4 eV, HSE06 missed the measured gap by 0.3 eV on average, and was up to about 1 eV too narrow in ionic ones."}, "notes": ["HSE06's band edges were sought on its k-mesh, at points where the ground state's bands lie at or near their edges, and where its own levels pointed to a narrower gap. So a place that symmetry doesn't fix is usually taken from those bands, and is only rough.", "The change that spin–orbit coupling makes to the gap is from HSE06 made self-consistent with it.", "In our tests on 16 gaps under 4 eV, HSE06 with the coupling was 0.2 eV narrower than measured on average, and it can be 1 eV narrower in an ionic crystal.", "Coordinates of k are in the reciprocal axes of the conventional cell."], "structure": {"cell": {"a": 6.497, "b": 11.754, "c": 11.789}, "sites": [["Ba", "4a", 0, 0, 0.25], ["Al", "8l", 0.0164, 0.2536, 0], ["Te", "8l", 0.2481, 0.9182, 0], ["Se", "8k", 0.25, 0.25, 0.1581]], "relaxed_in": "r²SCAN+rVV10", "starting_structure": "a calculated one, made by putting other elements into a structure from the Materials Project or the Crystallography Open Database and relaxing it with the learned potential PET-OMat"}, "values": {"band_gap_eV": 2.89, "gap_type": "indirect", "valence_top_at": "near k = (0, 0, 0.39)", "conduction_bottom_at": "zone-boundary point k = (0, 1, 0)", "least_direct_gap_eV": 3.38, "least_direct_gap_at": "zone-boundary point k = (0, 1, 0)", "band_gap_with_spin_orbit_eV": 2.78, "least_direct_gap_with_spin_orbit_eV": 3.35}, "ground_state": {"method": "r²SCAN+rVV10", "program": "dft", "energy_above_hull_meV_per_atom": 25, "band_gap_eV": 2.46, "band_gap_with_spin_orbit_eV": 2.36, "magnetic_order": "none"}, "run_times": {"this_property": ["HSE06 single point with band energies, 2 runs (14 atoms): 11 s (12 k-points, bands at 1 k-point) and 21 s (24 k-points, bands at 4 k-points) on 16 vCPUs (AMD EPYC).", "HSE06+SOC single point with band energies (14 atoms, 12 k-points, bands at 1 k-point): 1.7 min on 32 vCPUs (Intel Xeon).", "Together these used 62 vCPU-minutes."]}}